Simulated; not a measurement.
{"formula": "Eu2ZnGe2OS6", "space_group": "P-42_1m", "property": "relaxed structure and ground state", "method": {"name": "r²SCAN+D4", "program": "dft", "in_general": "The crystal is relaxed with density functional theory in a plane-wave PAW code, using r²SCAN+D4, with spin. That is r²SCAN, a meta-GGA functional, with the D4 correction for dispersion forces. DFT starts from a learned potential's guess (PET-MAD or PET-OMat) where that lies near the starting structure, and from the starting structure too where the guess goes far. A few collinear magnetic orders are tried wherever a moment survives, and the relaxation keeps the starting symmetry unless such an order lowers it. All this is at 0 K, for perfectly ordered crystals, without zero-point energy, spin–orbit coupling or a Hubbard U. D4 adds an attraction between pairs of atoms, whose strength goes by their elements, their numbers of neighbours and their estimated charges, and a term for triples. For many elements the pairs' strength can change abruptly with the number of neighbours, which put steps of up to 40 meV per atom in the energies of their measured crystals as we scaled the cells. Such steps turned up with Be, Na, Mg, K, Ca, Cr, Mn, Fe, Co, Ni, Rb, Sr, Tc, Ru, Pd, In, Sn, Cs, Ba, Eu, Re, Os, Tl and Pb, though seldom with some of them. Smaller ones, of up to about 7 meV per atom, also turned up with some of the other elements, most often Mo and W.", "caveats": ["r²SCAN can make the volume of a compound of divalent Eu 5% too small. It also binds trivalent Eu too weakly, by about 0.6 eV for each Eu atom beyond its usual error, in our test against measurement."]}, "notes": ["r²SCAN can make the volume of a compound of divalent Eu 5% too small. It also binds trivalent Eu too weakly, by about 0.6 eV for each Eu atom beyond its usual error, in our test against measurement.", "The dispersion term of r²SCAN+D4 can change abruptly with an atom's number of neighbours. As we scaled measured crystals' cells, this put steps of up to 4 meV per atom in the energies of some with Eu. We didn't check this crystal or its elements' references for such a step. One could make its cell and energy wrong."], "caution": "Some of these results are doubtful; see the notes after them.", "values": {"volume_Å3_per_atom": 22.2, "density_g_per_cm3": 4.51, "formation_energy_eV_per_atom": -1.441, "band_gap_eV": 0.16, "least_direct_gap_eV": 0.18, "magnetic_order": "ferromagnetic", "net_spin_moment_μB_per_formula_unit": 14.0, "largest_atomic_spin_moment_μB": 6.8}, "structure": {"cell": {"a": 9.33, "c": 6.12}, "sites": [["Eu", "4e", 0.8431, 0.6569, 0.0009], ["Ge", "4e", 0.8722, 0.3722, 0.5796], ["Zn", "2b", 0.5, 0.5, 0.5], ["S", "8f", 0.6735, 0.437, 0.7506], ["S", "4e", 0.8653, 0.3653, 0.2275], ["O", "2c", 0, 0.5, 0.7018]], "relaxed_in": "r²SCAN+D4", "starting_structure": "a measured one from the Crystallography Open Database", "before_relaxation": {"space_group": "P-42_1m", "cell": {"a": 9.384, "c": 6.151}, "sites": [["Eu", "4e", 0.8422, 0.6578, 0.002], ["Ge", "4e", 0.8729, 0.3729, 0.5793], ["Zn", "2b", 0.5, 0.5, 0.5], ["S", "8f", 0.6759, 0.4372, 0.7482], ["S", "4e", 0.8651, 0.3651, 0.2311], ["O", "2c", 0, 0.5, 0.6976]]}}, "measured": ["The calculation began from the structure of COD 7249574 (Wang et al., CrystEngComm, 2024, doi:10.1039/D4CE01051E)."], "notes_on_the_results": {"notes": ["Relaxed Eu₂ZnGe₂OS₆: space group P-42_1m, 24 atoms in the primitive cell, 22.20 Å³ per atom, 4.51 g/cm³", "Neighbours: Eu has 1 O at 2.76 Å and 7 S at 3.01 to 3.09 Å. Ge has 1 O at 1.84 Å and 3 S (1 at 2.16 and 2 at 2.21 Å) [GeOS₃ tetrahedron, angles 100 to 117°]. Zn has 4 S at 2.31 Å [ZnS₄ tetrahedron, angles 97 to 116°]. S1 has 1 Ge at 2.21 Å, 1 Zn at 2.31 Å (Ge–S–Zn 110°) and 2 Eu at 3.01 and 3.03 Å. S2 has 1 Ge at 2.16 Å and 3 Eu (2 at 3.06 and 1 at 3.09 Å). O has 2 Ge at 1.84 Å (132° apart) and 2 Eu at 2.76 Å. The shortest Ge–Ge distance is 3.37 Å, Ge–Zn 3.70 Å and Eu–Ge 3.71 Å.", "Formation energy: −1.441 eV per atom, from distorted bcc Eu (space group Cmme, antiferromagnetic in r²SCAN+D4), hcp Zn (space group P6_3/mmc), Ge (space group Fd-3m), O₂ molecules and orthorhombic S₈ (space group Fddd).", "Magnetism: undecided, since the lowest states are too close to rank with confidence. One has opposed spins and no net moment, and the results here are for another, which is ferromagnetic, with a net moment of 14.00 μB per formula unit (μ₀M = 0.613 T). The moments within atomic spheres, whose radii are about 0.4 of each atom's shortest bond and so grow with it, are Eu 6.80 μB.", "No state is clearly lower than this one, of those found from 11 collinear starts. On the structure relaxed from parallel spins, rougher runs with fewer k-points give the states these energies in meV per Eu, by the share of Eu–Eu pairs that are opposed: none at 4.14 Å, none at 4.98 Å, all at 6.12 Å and none at 7.04 Å, −0.4; none at 4.14 Å, half at 4.98 Å, all at 6.12 Å and all at 7.04 Å, −0.1; parallel, 0; all at 4.14 Å, half at 4.98 Å, all at 6.12 Å and all at 7.04 Å, +0.1. With the full k-points, and relaxed only where that promised a gain, the best other state lies 0.4 meV per Eu lower. That is within these runs' error, and here parallel spins are shown. The list leaves out further states, from +0.1 up.", "Band gap (r²SCAN+D4): 0.16 eV, indirect, from Z to Γ. Both edges belong to the majority spin. The least direct gap within one spin is 0.18 eV, at Γ. But r²SCAN puts europium's filled 4f states too high, so the real gap may be much wider."], "on_the_method": {"caveats": ["The least direct gap within one spin is 0.18 eV, at Γ. But r²SCAN puts europium's filled 4f states too high, so the real gap may be much wider."]}}, "run_times": {"this_calculation": ["The learned potential PET-OMat, first guess at the structure, which DFT may not use (24 atoms): 8 s on 4 vCPUs (Intel Xeon).", "r²SCAN+D4 single point, 5 runs (24 atoms, spin-polarised): from 44 s (24 k-points, light settings) to 72 s (16 k-points) on 4 vCPUs (Intel Xeon), summing to 4.5 min.", "r²SCAN+D4 single point, 13 runs (spin-polarised): from 17 s (48 atoms, 12 k-points, light settings) to 52 s (48 atoms, 36 k-points) on 16 vCPUs, summing to 6.5 min.", "r²SCAN+D4 relaxation (24 atoms, 45 k-points, spin-polarised, 5 steps): 26 s on 16 vCPUs (AMD EPYC).", "r²SCAN+D4 single point with band energies, 2 runs (24 atoms, 72 k-points, spin-polarised): 48 s (bands at 13 k-points) and 1.7 min (bands at 34 k-points) on 16 vCPUs (Intel Xeon).", "Together these used 2.8 vCPU-hours."]}}